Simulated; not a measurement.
{"formula": "Cs2SrU3S8", "space_group": "R3m", "property": "relaxed structure and formation energy", "method": {"name": "r²SCAN+rVV10", "program": "dft", "known_error": "On compounds of Pa to Cm in our tests, with or without rVV10, it missed over 50 measured formation enthalpies by 0.07 to 0.08 eV per atom and 147 volumes by 2.2% on average. Its competing phases and elements may have used any of our builds. Put on one zero, their energies agreed within 0.13 meV per atom in nine of ten, but about one magnetic run in fifty ended in another state."}, "notes": ["A learned potential took the relaxation's first steps, and DFT finished it. No distortion of lower symmetry was looked for, except any that an order of spins or orbitals brings, so the crystal may be unstable against one.", "The values with spin–orbit coupling rest on a further run, with no atom moved and the spins started along c. All the others leave it out. With Pa to Cm we haven't tested the coupling's effect on the formation energy against measurement, and it can differ much between functionals and between programs.", "The hull is built from a list of measured and predicted phases of these elements, in the same method. Most of those were relaxed by a learned potential and then loosely by DFT, which in a few left the potential's cell as it was.", "In our tests the cohesive energies of Th to Cm missed by up to 1 eV per atom.", "A label such as Cs1 counts that element's sites, in the structure's order.", "The formation energy is relative to bcc Cs, fcc Sr (ferromagnetic in r²SCAN+rVV10, unlike the real metal; the moments lower that metal by about 8 meV per Sr atom), α-U and orthorhombic S₈.", "Our list of phases has no other structure of this formula, so none was compared.", "A partly filled 5f shell has several states in r²SCAN, and a calculation can end in one that is up to 0.1 eV per atom above the lowest, with another gap and another ranking of the magnetic orders.", "The moments on uranium are the spins alone, without the orbital moment, which opposes the spin and is usually as large or larger. The real moments on uranium, and their order, may be quite different, or they may vanish.", "Uranium has no stable isotope, so this crystal is radioactive.", "r²SCAN+rVV10 can choose the wrong magnetic order, or give one to a crystal that really has none."], "caution": "Some of these results are doubtful; see the notes after them.", "values": {"formation_energy_eV_per_atom": -1.844, "energy_above_hull_meV_per_atom": 42, "cohesive_energy_eV_per_atom": 5.14, "band_gap_eV": 0.4, "gap_is_direct": true, "least_direct_gap_eV": 0.4, "density_g_per_cm3": 4.44, "volume_Å3_per_atom": 35.41, "magnetic_order": "ferromagnetic", "kind_of_order_is_decided_in_this_method": false, "net_moment_μB_per_formula_unit": 6.0, "formation_energy_with_spin_orbit_eV_per_atom": -1.846, "band_gap_with_spin_orbit_eV": 0.35, "dimensions_of_bonding": 3, "is_polar": true, "nearest_neighbours_Å": {"U–S": 2.7, "Sr–S": 2.89, "Cs–S": 3.3}, "neighbours": {"Cs1": "6 S (3 at 3.51 and 3 at 3.58 Å)", "Cs2": "4 S (1 at 3.30 and 3 at 3.47 Å) [CsS₄, with angles of 77 and 134°]", "Sr": "6 S (3 at 2.89 and 3 at 3.01 Å) [SrS₆ octahedron, angles 82 to 104°]", "U": "6 S at 2.70 to 2.75 Å [US₆ octahedron, angles 81 to 98°]", "S1": "3 U at 2.75 Å and 1 Cs at 3.30 Å", "S2": "3 U at 2.74 Å", "S3": "2 U at 2.72 Å (100° apart), 1 Sr at 3.01 Å and 2 Cs at 3.47 and 3.58 Å", "S4": "2 U at 2.70 Å, 1 Sr at 2.89 Å and 1 Cs at 3.51 Å"}, "lowest_mixture_of_other_formulas": [{"formula": "Cs2U2S5", "space_group": "Cmce", "share_of_atoms": 0.643, "formation_energy_eV_per_atom": -1.762, "structure_is_from": "Alexandria"}, {"formula": "SrU2S5", "space_group": "P2_1/c", "share_of_atoms": 0.286, "formation_energy_eV_per_atom": -2.016, "structure_is_from": "the Materials Project"}, {"formula": "SrS", "space_group": "Fm-3m", "share_of_atoms": 0.071, "formation_energy_eV_per_atom": -2.489, "structure_is_from": "the Materials Project"}], "energy_above_that_mixture_meV_per_atom": 42}, "structure": {"cell": {"a": 8.232, "c": 25.338}, "sites": [["Cs", "3a", 0, 0, 0], ["Cs", "3a", 0, 0, 0.3476], ["Sr", "3a", 0, 0, 0.5092], ["U", "9b", 0.165, 0.835, 0.831], ["S", "3a", 0, 0, 0.2172], ["S", "3a", 0, 0, 0.7754], ["S", "9b", 0.1585, 0.8415, 0.1095], ["S", "9b", 0.1841, 0.8159, 0.5565]], "relaxed_in": "r²SCAN+rVV10", "before_relaxation": {"source": "a calculated one from the Alexandria database", "space_group": "R3m", "cell": {"a": 8.239, "c": 25.679}, "sites": [["Cs", "3a", 0, 0, 0], ["Cs", "3a", 0, 0, 0.348], ["Sr", "3a", 0, 0, 0.5092], ["U", "9b", 0.165, 0.835, 0.8313], ["S", "3a", 0, 0, 0.2171], ["S", "3a", 0, 0, 0.777], ["S", "9b", 0.1579, 0.8421, 0.1104], ["S", "9b", 0.1848, 0.8152, 0.556]]}}, "notes_on_the_results": {"notes": ["Through its 6 S, Sr shares edges with 6 U. Through its 6 S, U shares edges with 2 Sr and 4 U. That count leaves out Cs.", "The relaxed crystal is itself among the listed phases, one from Alexandria.", "The magnetic order is undecided, since the lowest states are too close to rank with confidence.", "The band gap is direct, at a point near k = (0.33, 0.34, 0.38). Both edges of the gap belong to the majority spin. r²SCAN puts the filled 5f levels of uranium too high and the empty ones too low, so the real gap may be much wider than r²SCAN's. Here k is in the reciprocal axes of the conventional cell.", "Spin–orbit coupling changes the gap by at most a third, and on average narrows the direct gaps by under a third of the least one, so the bands are taken not to be inverted by it."]}, "run_times": {"relaxation_and_ground_state": ["The learned potential PET-OMat, first guess at the structure, which DFT may not use (14 atoms): 12 s on 4 vCPUs (AMD EPYC).", "r²SCAN+rVV10 single point, 3 runs (14 atoms): from 24 s (50 k-points, light settings) to 38 s (50 k-points, spin-polarised, light settings) on 4 vCPUs (Intel Xeon), summing to 98 s.", "r²SCAN+rVV10 single point, 7 runs (spin-polarised): from 13 s (28 atoms, 25 k-points, light settings) to 2.7 min (28 atoms, 32 k-points, light settings) on 16 vCPUs, summing to 5.3 min.", "r²SCAN+rVV10 relaxation, 5 runs (spin-polarised): from 79 s (14 atoms, 50 k-points, 4 steps) to 8.0 min (14 atoms, 50 k-points, 9 steps) on 16 vCPUs, summing to 22 min.", "r²SCAN+rVV10 single point with band energies, 4 runs (14 atoms, spin-polarised): from 17 s (98 k-points, bands at 17 k-points) to 80 s (98 k-points, bands at 50 k-points) on 16 vCPUs, summing to 2.4 min.", "r²SCAN+rVV10+SOC single point with band energies, 2 runs (14 atoms, 25 k-points): 21 s (bands at 15 k-points) and 23 s (with a search for the band edges over many further k-points) on 16 vCPUs (AMD EPYC).", "Together these used 8.4 vCPU-hours."]}}